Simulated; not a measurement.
{"step": "Ta(HBr)(NH)Br3* → Ta(NH)Br3* + HBr*", "face": "ε-TaN(10-11)", "about": "Part of a network of reactions for the thermal atomic layer deposition of TaN on itself. The slab was cut from the crystal at rev-vdW-DF2's lattice (a = 5.210, c = 2.913 Å), and is 9.2 Å thick, with its lowest 58% of atoms held and N outermost. In rev-vdW-DF2 it had the lowest surface energy of 12 endings with the film's own formula, of 4 low-index faces that aren't polar, each in its smallest cell. In rev-vdW-DF2's tests of this slab with Cl, CO and an adatom, a finer k-mesh than the energies' moved an energy of adsorption by up to 0.02 eV (0.7%), a wider cell (where the site was the same) by 0.006 eV (0.3%), and more held layers by 0.03 eV (1.1%), where the percentages are of those energies' mean size. Vibrations are taken on a rigid slab, so by the reduced mass the stretch of a bond to one of its N, other than H's, can be a quarter or more too low. The film is taken to be this form of the crystal, though it may grow in another, or be amorphous.", "method": "Plane-wave PAW DFT in our DFT code. rev-vdW-DF2 made the structures and vibrations, from starts that learned potentials proposed, and r²SCAN+rVV10, optB88-vdW and RPBE are single points on those structures. optB88-vdW is close kin to rev-vdW-DF2, so their agreement shows little, and RPBE has no dispersion, so it binds large fragments too weakly. A star marks what is adsorbed. Each fragment is alone in its cell on a clean face, where a film that grows is crowded and rough. Energies are electronic, with no zero-point energy unless they say so. The slab is Ta48N48, with its lowest 56 atoms held, in a cell of 1.12 nm² by 27.5 Å, with a dipole correction. Its k-mesh is 2×2 shifted for structures and 3×3 shifted for energies, which are extrapolated from a Gaussian smearing of 0.2 eV. Each energy had a search for lower electronic states. rev-vdW-DF2's also tested for a magnet, and the other methods have spin only where it found one. Wavenumbers are with the slab held still, so by the reduced mass the stretch of a bond to one of its atoms is too low, by up to about half where that atom is much the lighter. Reactants and products are each at their lowest found, and apart, from runs that aren't among those timed here. Atoms count as bonded within 1.22 times the sum of their covalent radii plus 0.1 Å, and hollows of different stacking aren't told apart.", "search": "The learned potential PET-MAD began 18 scans and 40 guesses with the bonds half made, and refined the lowest, which it also tried at 24 other places. Another learned potential climbed from 32 copies of the lowest tops. DFT tried 3 of the lowest paths, and a lower one may exist. Moves between sites and conformers are taken to be faster than the step. One calculator jumped between all these structures, which is the likely cause of any warning on its trajectory's energy.", "known_errors": ["Against 15 barriers of small molecules on Ru, Rh, Ir and NiAl, derived from measurements (three are those of functionals that match molecular beams, one of them RPBE), the mean absolute error was 0.41 eV (46% of the mean size) in rev-vdW-DF2, 0.50 (55%) in r²SCAN+rVV10, 0.35 (39%) in optB88-vdW and 0.16 (18%) in RPBE. On average rev-vdW-DF2 put the 7 from the gas 0.56 eV (77%) too low, the 5 splittings on the surface 0.29 eV (31%) too low and the 3 recombinations 0.28 eV (22%) too high. In rev-vdW-DF2, 29 differences between them of over 0.2 eV (0.87 on average) were 58% off, and 86% had the right sign. So rev-vdW-DF2 missed our pass mark (0.2 eV and 25%, with differences under 50% off and 85% right in sign). RPBE met it. Trends between faces are barely tested. No measured case had a halogen, a precursor or a large ligand, or was on Mo or a silicide.", "In all 26 whole reactions that were checked against tabulated enthalpies (of metal halides, carbonyls and RuO₄), all four methods put the way from the gaseous precursor to the film too far uphill, by a mean 1.6 to 1.9 eV a molecule (47% to 57% of the mean size). Their spread doesn't show this error, and how it's shared among the steps is unknown.", "A random 162 steps were searched again on PET-MAD alone, about three times as hard and from another seed. In rev-vdW-DF2 its top was over 0.1 eV lower (about 14% of a typical barrier) in 24, and that much higher in 11. Only 10 of the lower ones were converged saddles that lead to the products, and those were at most 0.5 eV lower.", "As a test of the program alone, VASP made r²SCAN+rVV10 single points on the same structures for 1099 steps of smaller fragments without spin. Its barriers differed from our DFT code's by a mean 0.004 eV (0.6% of their mean size), and by at most 0.03."], "outcome": "The top is a saddle that was converged on DFT's forces, with a negative curvature along its mode. DFT relaxations from its two sides gave the structures before and after it. Those could stop at 0.05 eV/Å, so either may be a shelf and no true minimum.", "top_above_the_reactants_eV": {"rev-vdW-DF2": 0.09, "r²SCAN+rVV10": 0.13, "optB88-vdW": 0.08, "RPBE": -0.28, "range": "0.41 eV, 283% of their mean size (0.05 eV without RPBE)"}, "reaction_energy_eV": {"rev-vdW-DF2": -1.04, "r²SCAN+rVV10": -0.98, "optB88-vdW": -0.93, "RPBE": -0.9, "range": "0.14 eV, 15% of their mean size (0.11 eV without RPBE)", "signs": "agree"}, "rates": {"about": "By transition-state theory, at kT/h over the highest in free energy of the top and the two sides, with no tunnelling, diffusion or count of equivalent paths. Where two fragments meet, a constant is per site, and is to be multiplied by both coverages. The adsorbate's atoms vibrate harmonically on a rigid slab, with imaginary modes and those under 50 cm⁻¹ raised to that, which understates the entropy of what is loosely bound.", "°C": [200, 300, 400], "forward": {"rev-vdW-DF2_zero_point_change_to_the_top_eV": 0.02, "rev-vdW-DF2_prefactor_over_the_top_at_300_°C_per_s": "2.4e+12", "log10_rate_constant_per_s": {"rev-vdW-DF2": [11.2, 11.4, 11.5], "r²SCAN+rVV10": [10.7, 11.0, 11.2], "optB88-vdW": [11.3, 11.5, 11.6], "RPBE": [13.0, 13.1, 13.1], "range": [2.3, 2.1, 1.9], "range_without_RPBE": [0.6, 0.5, 0.4]}}, "backward": {"rev-vdW-DF2_zero_point_change_to_the_top_eV": 0.02, "rev-vdW-DF2_prefactor_over_the_top_at_300_°C_per_s": "5.0e+12", "log10_rate_constant_per_s": {"rev-vdW-DF2": [0.3, 2.5, 4.1], "r²SCAN+rVV10": [0.6, 2.7, 4.2], "optB88-vdW": [1.6, 3.6, 5.0], "RPBE": [3.7, 5.5, 6.7], "range": [3.4, 3.0, 2.6], "range_without_RPBE": [1.3, 1.1, 0.9]}}}, "in_rev-vdW-DF2": {"apart": {"Ta(HBr)(NH)Br3*": "Ta to 1 N and 2 Ta; Br to 1 Ta (×3); N to 2 Ta", "Ta(NH)Br3*": "Ta to 2 N and 4 Ta; Br to 2 Ta (×2); N to 2 Ta", "HBr*": "Br to 1 Ta"}, "along_the_path": {"before": {"eV_against_the_top_on_the_structures_mesh": -0.07, "parting_Ta1–Br2_Å": 2.93, "bonded": "Ta to 1 N and 4 Ta; Br to 1 Ta (×2); N to 2 Ta"}, "top": {"eV_against_the_top_on_the_structures_mesh": 0.0, "parting_Ta1–Br2_Å": 3.64, "bonded": "Ta to 1 N and 4 Ta; Br to 1 Ta (×2); N to 2 Ta"}, "after": {"eV_against_the_top_on_the_structures_mesh": -0.17, "parting_Ta1–Br2_Å": 4.64, "bonded": "Ta to 1 N and 4 Ta; Br to 1 Ta (×2); N to 2 Ta"}}, "at_the_top": {"bonds_to_the_slab_Å": {"Ta1–N(s)": [2.2], "Ta1–Ta(s)": [2.9, 2.92, 3.17, 3.42], "Br5–Ta(s)": [2.69], "Br6–Ta(s)": [2.79], "N7–Ta(s)": [2.05, 2.49]}, "own_bonds_Å": {"Br2–H3": 1.45, "Ta1–Br4": 2.54, "Ta1–Br5": 2.75, "Ta1–Br6": 2.75, "Ta1–N7": 2.06, "N7–H8": 1.03}, "bader_charge_e": -1.1, "bader_charges_e": {"Ta1": 1.56, "Br2": -0.17, "H3": 0.16, "Br4": -0.55, "Br5": -0.55, "Br6": -0.53, "N7": -1.41, "H8": 0.38}, "work_function_eV": {"clean": 4.28, "with_it": 4.74}, "d_band_centre_of_the_bonded_atoms_when_clean_eV": 0.9, "largest_move_of_a_slab_atom_Å": 0.29, "wavenumbers_cm-1": "28i 21 29 39 57 68 81 95 100 118 132 139 149 163 175 217 232 252 522 601 741 922 2362 3335", "structure_Å": "Ta1 0.00 0.00 1.40; Br2 -0.78 1.39 4.68; H3 0.62 1.57 4.35; Br4 2.14 0.77 2.52; Br5 -0.12 -2.65 2.14; Br6 -2.63 -0.54 2.03; N7 -1.09 1.70 1.01; H8 -1.82 1.98 1.68; Ta(s) 0.99 0.39 -1.30; Ta(s) -2.42 0.35 -0.61; Ta(s) -0.33 -2.19 -0.51; Ta(s) -0.27 2.85 -0.47; N(s) 1.35 -1.11 0.07"}}, "notes": ["In RPBE the top lies below the reactants or the products, so the barrier is only the rise to the higher of those."], "run_times": ["a search for a fragment's poses with the learned potential PET-MAD (104 atoms): 1,565 s on 16 vCPUs (Intel Xeon).", "a search for a step's saddles with the learned potential PET-MAD (104 atoms): 3,009 s on 16 vCPUs (Intel Xeon).", "rev-vdW-DF2 search for a saddle and its ends in our DFT code, with the learned potential PET-MAD choosing the steps, 2 runs (104 atoms): 795 to 1,022 s each on 16 vCPUs (AMD EPYC, Intel Xeon).", "rev-vdW-DF2 relaxation of a slab in our DFT code (96 atoms): 72 s on 16 vCPUs (AMD EPYC).", "rev-vdW-DF2 single point on a slab in our DFT code, with a search for lower electronic states, 3 runs (96 to 104 atoms): 88 to 674 s each on 16 vCPUs (AMD EPYC, Intel Xeon).", "r²SCAN+rVV10 single point on a slab in our DFT code, with a search for lower electronic states, 2 runs (96 to 104 atoms): 280 to 298 s each on 16 vCPUs (AMD EPYC).", "optB88-vdW single point on a slab in our DFT code, with a search for lower electronic states, 2 runs (96 to 104 atoms): 113 to 127 s each on 16 vCPUs (AMD EPYC, Intel Xeon).", "RPBE single point on a slab in our DFT code, with a search for lower electronic states, 2 runs (96 to 104 atoms): 103 to 156 s each on 16 vCPUs (Intel Xeon).", "searches for saddles and their ends with a learned potential, and not DFT (104 atoms): 37 s on one shared H100.", "rev-vdW-DF2 force constants of an adsorbate by finite differences in our DFT code, 2 runs (104 atoms): 678 to 1,738 s each on 16 vCPUs (AMD EPYC, Intel Xeon)."]}